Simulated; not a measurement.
{"formula": "Cs2ReBr2Cl4", "space_group": "I4/mmm", "property": "magnetic ordering temperature, exchange couplings and magnons", "method": {"name": "r²SCAN+rVV10 fit to collinear orders' energies, with a classical Monte Carlo", "program": "The DFT code and UppASD 6.0.2", "known_error": "On insulators in our tests, it came within a quarter of the measured ordering temperature for 8 of 17, and was mostly too high."}, "notes": ["The couplings are from the energies of collinear orders, with the relaxed crystal held. 10 runs were made, in cells of up to 36 atoms. The k-meshes have 9 to 32 points.", "The magnons are from linear spin-wave theory without anisotropy.", "The Curie–Weiss temperature is much rougher than an ordering temperature, and can have the wrong sign where couplings compete.", "A coupling's neighbours are the number of such pairs that an atom of its first site has, on average.", "With the same couplings, quantum spins S would have mean-field and Curie–Weiss temperatures (S + 1)/S times as large as these classical ones.", "The values leave out spin–orbit coupling.", "The remaining notes are on the crystal's structure and ground state.", "Without a U, the gap in r²SCAN+rVV10 of a compound with moments on an open d shell can be several times too narrow.", "With spin–orbit coupling a gap in r²SCAN+rVV10 is usually too narrow, so it needn't be nearer the real one than the gap without.", "The magnetic orders were compared without spin–orbit coupling, which is strong on Re, and can change which is lowest.", "r²SCAN+rVV10 can choose the wrong magnetic order, or give one to a crystal that really has none."], "values": {"neel_temperature_K": 25, "mean_field_temperature_K": 34, "curie_weiss_temperature_K": -52, "model_keeps_the_order": true, "magnon_bandwidth_meV": 7.4, "fastest_magnon_speed_km_per_s": 5.7, "slowest_magnon_speed_km_per_s": 3.2, "mean_spins_with_what_they_induce_μB": {"Re": 3.0}, "chief_couplings": [{"pair": "Re–Re", "distance_Å": 7.26, "neighbours": 8, "spins": "opposed", "J_meV": -1.39}, {"pair": "Re–Re", "distance_Å": 7.41, "neighbours": 4, "spins": "parallel", "J_meV": -0.57}]}, "structure": {"cell": {"a": 7.41, "c": 10.063}, "sites": [["Cs", "4d", 0, 0.5, 0.25], ["Re", "2a", 0, 0, 0], ["Br", "4e", 0, 0, 0.2507], ["Cl", "8h", 0.226, 0.226, 0]], "relaxed_in": "r²SCAN+rVV10", "starting_structure": "a calculated one from the Alexandria database"}, "ground_state": {"method": "r²SCAN+rVV10", "program": "dft", "energy_above_hull_meV_per_atom": 2, "magnetic_order": "antiferromagnetic"}, "notes_on_the_results": {"notes": ["They are fitted to E = −Σ J e·e over pairs of unit vectors, so a positive J favours parallel spins. There are 2 couplings, out to 7.4 Å, which take in those of longer bonds. The fit misses the energies by 0.02 meV per spin, where those energies span 11 meV per spin.", "All of one atom's couplings add up to: Re +8.86 meV. In such a sum each counts as positive where it favours this order. In the model, parallel spins lie 11 meV per spin above this order, with the structure held.", "In the model this order is stable against every small turn, so no spiral, canting or other order lies lower."]}, "run_times": {"this_property": ["r²SCAN+rVV10 single point, 2 runs (18 atoms, 3×3×3 k-mesh, spin-polarised): 27 to 29 s each on 4 vCPUs (Intel Xeon).", "r²SCAN+rVV10 single point, 8 runs (spin-polarised): from 9 s (18 atoms, 18 k-points) to 27 s (36 atoms, 12 k-points) on 16 vCPUs (Intel Xeon), summing to 2.3 min.", "UppASD, classical Heisenberg Monte Carlo temperature scan with the model's ground state and spin waves (2 spins and 12 couplings per cell, supercells of some thousands of spins): 22 s on 16 vCPUs (AMD EPYC).", "Together these used 46 vCPU-minutes."]}}